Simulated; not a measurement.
{"formula": "CaNiAl6", "space_group": "P4/mmm", "property": "orbital make-up of the electronic states", "method": {"name": "r²SCAN, with Löwdin's projections of the states", "program": "our DFT code", "known_error": "In our tests on 61 crystals, our DFT code and VASP agreed within 0.05 eV on a centre and 1 point on a share nine times in ten, but another choice of orbitals often changes a share by 10 to 60% of itself, and typically moves a centre by 0.1 eV, or by 0.3 for an early metal's d and 0.7 for a metal's p."}, "notes": ["Our DFT code projects the states on free atoms' orbitals, made orthogonal by Löwdin's method, and our own script averages over energy, so counts and shares are approximate.", "A shell's centre is the mean energy of the middle 80% of its filled states, over all its element's atoms, and its marks are the means around their 10% and 90% points. Its count includes its share of the bonds, so a formally empty shell has one too.", "Energies are from the Fermi level, and states are counted down to −12 eV, or −17 for Al 3p. A shell may have gaps between its marks, so its centre is a mean and needn't be a level. Weight in a distant band can pull a mark far out, and the centre too.", "Densities of states are of both spins, and are converged to about 5%, except beside narrow peaks and in dips. Those at the Fermi level are averaged over about 0.1 eV, so beside a steep edge they take in its tail.", "The rest of the states lies in shells that aren't named, such as most elements' outer s, or in no orbital, as between the atoms. Most metals' empty p shells aren't projected on, so their neighbours' counts and shares take in part of that weight.", "The empty d shell of Ca is projected on for the shares, and not for the counts.", "The d shell of Ca is wide enough to take in part of the neighbours' states, so its weight at the Fermi level can be too high."], "values": {"filled_shells": {"Ni 3d": {"electrons_per_atom": 8.9, "centre_eV": -2.38, "lower_mark_eV": -3.5, "upper_mark_eV": -1.4}, "Al 3p": {"electrons_per_atom": 2.3, "centre_eV": -3.23, "lower_mark_eV": -7.2, "upper_mark_eV": -0.7}}, "states_at_the_fermi_level_per_eV_per_atom": 0.32, "mean_states_per_eV_per_atom_in_ranges_from_the_fermi_level": {"−1.5 to 0 eV": 0.44, "−0.3 to 0 eV": 0.34, "0 to 0.3 eV": 0.28, "0 to 1.5 eV": 0.26}, "shares_at_the_fermi_level_percent": {"Al 3p": 68, "Ca 3d": 12, "Ni 3d": 7, "the rest": 13}, "states_at_the_fermi_level_per_eV_per_atom_of_its_element": {"Ca 3d": 0.3, "Ni 3d": 0.18, "Al 3p": 0.29}}, "structure": {"cell": {"a": 4.148, "c": 8.51}, "sites": [["Ca", "1a", 0, 0, 0], ["Ni", "1b", 0, 0, 0.5], ["Al", "2h", 0.5, 0.5, 0.1488], ["Al", "4i", 0, 0.5, 0.3426]], "relaxed_in": "r²SCAN", "starting_structure": "a calculated one from the Alexandria database"}, "ground_state": {"method": "r²SCAN", "program": "our DFT code", "energy_above_hull_meV_per_atom": 13, "magnetic_order": "none"}, "notes_on_the_results": {"notes": ["Within 1.5 eV of the Fermi level the density of states, per eV and atom and averaged over about 0.1 eV, is highest (0.73) at the lower end of that range. Within 1.5 eV of the Fermi level it is lowest (0.15) at +0.70 eV."]}, "run_times": {"this_property": ["Our DFT code, r²SCAN single point with density of states, 2 runs (8 atoms, 324 k-points, 2,048-point k-mesh for the density of states): 9 to 10 s each on 16 vCPUs (AMD EPYC).", "Of these, the runs added for the analysis of the shells (methods run: r²SCAN) used 2.7 vCPU-minutes.", "Of these, the runs added for the analysis of the Fermi level (methods run: r²SCAN) used 2.4 vCPU-minutes.", "A calculation may also rest on runs that weren't added for it."]}}